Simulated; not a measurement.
{"formula": "PbZr3O8", "space_group": "I-42m", "property": "piezoelectric response", "method": {"name": "r²SCAN, from the Berry phases and stresses of strained cells, the Born charges and the vibrations at Γ, at 0 K", "program": "dft", "known_error": "In our tests of r²SCAN on three crystals like wurtzite, d₃₃ was 2 to 20% from the measured one, and a soft crystal's coefficients, or those whose electrons' and atoms' parts largely cancel, can be much further off."}, "notes": ["The coefficients are the independent ones of one domain, in Voigt's notation, with x along a and y in the plane of a and b. e is for a held strain, and d for a free crystal.", "The values leave out spin–orbit coupling.", "The remaining notes are on the crystal's structure and ground state.", "The gap in r²SCAN is typically 20 to 30% too narrow, by our tests."], "caution": "Some of these results are doubtful; see the notes after them.", "values": {"largest_longitudinal_e_C_per_m2": 2.79, "largest_longitudinal_d_pC_per_N": null, "largest_shear_d_pC_per_N": null, "size_of_hydrostatic_d_pC_per_N": 0.0, "largest_longitudinal_g_mV_m_per_N": 98.9, "largest_thickness_coupling_k2_percent": 6.1, "largest_shear_thickness_coupling_k2_percent": null, "largest_clamped_film_e31f_C_per_m2": null, "largest_harvesting_figure_GPa": null, "e_C_per_m2": {"e14": 2.46, "e36": 2.33}, "d_pC_per_N": null, "elastic_constants_GPa": {"C11": 416, "C12": 131, "C13": 79.8, "C33": 263, "C44": 19.0, "C66": 7.5}}, "structure": {"cell": {"a": 5.143, "c": 10.653}, "sites": [["Pb", "2a", 0, 0, 0], ["Zr", "2b", 0, 0, 0.5], ["Zr", "4d", 0, 0.5, 0.25], ["O", "8i", 0.2284, 0.2284, 0.3429], ["O", "8i", 0.2474, 0.2474, 0.0982]], "relaxed_in": "r²SCAN", "starting_structure": "a guess, made by putting other elements into another crystal's structure, and relaxing or resizing it with learned potentials"}, "ground_state": {"method": "r²SCAN", "program": "dft", "energy_above_hull_meV_per_atom": 45, "magnetic_order": "none"}, "notes_on_the_results": {"notes": ["Strain coefficients, for a free crystal, as calculated but too unsure to count: d₁₄ = 129 and d₃₆ = 310 pC/N.", "The longitudinal e is largest in size along (x, y, z) = (0.58, 0.58, 0.58), at +2.79 C/m². Of that, +0.11 comes from the electrons with the atoms held, and +2.68 from the atoms' shifts, which follow the vibration at 73 cm⁻¹ (83% O and 15% Pb, by kinetic energy).", "A plate's most nearly longitudinal thickness vibration has a coupling k² of up to 6.1%, with the plate's normal along (x, y, z) = (0.52, 0.52, 0.69). Along it, the static permittivity with the cell held is 64.1, and the stiffness against stretching is 196 GPa. A shear thickness vibration's k² is too unsure to count as a result, since a small error in the forces would change it by more than a quarter.", "A clamped film's transverse coefficient e₃₁,f is too unsure to count as a result, since a small error in the forces would change it by more than a quarter.", "The strain coefficients d are too unsure to count one by one, since together they would change by more than a quarter with C₁₁, C₂₂, … C₆₆ each 1 GPa stiffer and the vibrations stiffer by their likely error. Most of that change comes from the vibrations, the lowest of which is at 49 cm⁻¹. So stiffened, the largest longitudinal d would be 59.8 pC/N and the largest shear coefficient would be 133 pC/N. A plate's largest voltage coefficient g is less sensitive, and is 98.9 mV m/N in size, with the field along (x, y, z) = (0.56, 0.56, 0.61). The crystal isn't polar, so an equal pressure on all sides gives no polarisation.", "Those oversensitive figures came out as follows: the shear k² 44.5%, e₃₁,f 6.74 C/m², e₃₁,f²/ε 72.7 GPa, the largest longitudinal d 109.5 pC/N and the largest shear coefficient 310.4 pC/N."]}, "run_times": {"this_property": ["r²SCAN DFPT Γ-point phonons, permittivity and Born charges with their ground state (12 atoms, 147 k-points, further k-points of its own for the field's response): 35 s on 16 vCPUs (AMD EPYC).", "r²SCAN single point with Berry-phase polarisation, 5 runs (12 atoms, 5×5×5 k-mesh): 15 to 32 s each on 4 vCPUs (AMD EPYC), summing to 1.9 min.", "Together these used 17 vCPU-minutes."]}}